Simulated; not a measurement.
{"fragment": "CCHCH(O)CCC", "formula": "C6H2O", "face": "Ru(10-11)", "about": "Part of a network of reactions for the thermal atomic layer deposition of Ru on itself. The slab was cut from the crystal at rev-vdW-DF2's lattice (a = 2.711, c = 4.276 Å), and is 6.5 Å thick, with its lowest 50% of atoms held. In rev-vdW-DF2 its surface energy is 10% above that of the lowest face that was tried, (0001). In rev-vdW-DF2's tests of this slab with Cl, CO and an adatom, a finer k-mesh than the energies' moved an energy of adsorption by up to 0.02 eV (1.0%), a wider cell (where the site was the same) by 0.008 eV (0.4%), and more held layers by 0.09 eV (4.8%), where the percentages are of those energies' mean size.", "method": "Plane-wave PAW DFT. rev-vdW-DF2 made the structures and vibrations, from starts that learned potentials proposed, and r²SCAN+rVV10, optB88-vdW and RPBE are single points on those structures. optB88-vdW is close kin to rev-vdW-DF2, so their agreement shows little, and RPBE has no dispersion, so it binds large fragments too weakly. A star marks what is adsorbed. Each fragment is alone in its cell on a clean face, where a film that grows is crowded and rough. Energies are electronic, with no zero-point energy unless they say so. The slab is Ru56, with its lowest 28 atoms held, in a cell of 0.93 nm² by 22.5 Å, with a dipole correction. Its k-mesh is 2×2 shifted for structures and 3×3 for energies, which are extrapolated from a Gaussian smearing of 0.2 eV. Each energy had a search for lower electronic states. rev-vdW-DF2's also tested for a magnet, and the other methods have spin only where it found one. Free molecules and solids were relaxed in rev-vdW-DF2 too, in cells and meshes of their own, and each method has one cutoff for them and the slab. Atoms count as bonded within 1.22 times the sum of their covalent radii plus 0.1 Å, and hollows of different stacking aren't told apart. Wavenumbers are with the slab held still, so by the reduced mass the stretch of a bond to one of its atoms is too low, by up to about half where that atom is much the lighter.", "search": "The learned potential PET-MAD relaxed 112 starts, which were made by docking it at random sites. It then tried 96 changes to the lowest. Another learned potential relaxed 144 more starts. DFT relaxed 2 of the proposed structures.", "known_errors": ["Against 9 binding energies of H, O and small molecules on Ru, Rh and Ir, derived from measurements, the mean absolute error was 0.33 eV (29% of the mean size) in rev-vdW-DF2, 0.49 (43%) in r²SCAN+rVV10, 0.33 (29%) in optB88-vdW and 0.29 (25%) in RPBE. In rev-vdW-DF2, all of them were too strong. RPBE's error is mostly that of NH₃ and two alkanes, which it binds too weakly or not at all. In rev-vdW-DF2, 7 differences between them of over 0.2 eV (0.61 on average) were 25% off, and 100% had the right sign. So rev-vdW-DF2 missed our pass mark (0.2 eV and 25%, with differences under 50% off and 85% right in sign). Trends between faces are barely tested. No measured case had a halogen, a precursor or a large ligand, or was on Mo or a compound.", "A random 75 early fragments were searched again, about three times as hard and from another seed. In rev-vdW-DF2 that found a state over 0.1 eV lower (3% of a mean formation energy) in 6 of them, by at most 0.8 eV. The larger ones among them had had about 50 to 65 starts on PET-MAD, where later ones have 112."], "first_starts_that_became_something_else_on_PET-MAD": {"CCHC(O)CCC* + H*": 16, "CCCCHO* + CHC*": 3, "cyclo[CH(C)CH(CCC)O]*": 2, "CCHCH(O)C(C)C*": 2, "others": 9}, "formation_energy_eV": {"reaction": "6 CH4(g) + H2O(g) → CCHCH(O)CCC* + 12 H2(g)", "rev-vdW-DF2": 6.51, "r²SCAN+rVV10": 7.25, "optB88-vdW": 6.75, "RPBE": 8.97, "range": "2.46 eV, 33% of their mean size (0.74 eV without RPBE)", "signs": "agree"}, "in_rev-vdW-DF2": {"bonded": "C to 4 Ru (×2); C to 2 Ru (×2); O to 1 Ru; C to 1 Ru", "bonds_to_the_slab_Å": {"C1–Ru(s)": [2.0, 2.09, 2.32, 2.51], "C2–Ru(s)": [2.19, 2.22], "C3–Ru(s)": [2.08, 2.16], "O6–Ru(s)": [2.01], "C7–Ru(s)": [2.29], "C9–Ru(s)": [2.08, 2.16, 2.18, 2.19]}, "own_bonds_Å": {"C1–C2": 1.36, "C2–C3": 1.37, "C3–C4": 1.51, "C4–H5": 1.1, "C4–O6": 1.41, "C4–C7": 1.54, "C7–H8": 1.09, "C7–C9": 1.41}, "bader_charge_e": -1.76, "bader_charges_e": {"C1": -0.37, "C2": -0.34, "C3": -0.21, "C4": 0.59, "H5": 0.04, "O6": -0.93, "C7": -0.09, "H8": 0.07, "C9": -0.53}, "work_function_eV": {"clean": 5.2, "with_it": 4.87}, "d_band_centre_of_the_bonded_atoms_when_clean_eV": -1.38, "largest_move_of_a_slab_atom_Å": 0.2, "wavenumbers_cm-1": "167 183 232 241 324 343 359 369 410 437 453 483 507 545 698 766 857 880 950 1132 1147 1183 1229 1304 1581 2929 3057", "poses_and_their_eV_above_it_on_the_structures_mesh": [["C to 4 Ru (×2); C to 2 Ru (×2); O to 1 Ru; C to 1 Ru", 0.0], ["C to 3 Ru; C to 2 Ru (×2); O to 1 Ru; C to 1 Ru; C to 4 Ru", 0.05]], "structure_Å": "C1 0.00 0.00 1.00; C2 1.27 0.12 1.45; C3 2.47 0.77 1.57; C4 3.34 1.60 2.49; H5 3.10 1.52 3.56; O6 3.30 2.93 2.05; C7 4.69 0.96 2.08; H8 5.22 0.29 2.76; C9 5.25 1.52 0.91; Ru(s) 1.59 1.48 -0.27; Ru(s) 1.51 -1.26 -0.23; Ru(s) -1.08 1.52 0.05; Ru(s) -1.19 -1.28 0.04; Ru(s) 3.82 0.05 0.17; Ru(s) 3.82 2.95 0.11; Ru(s) 6.42 2.80 -0.25; Ru(s) 6.39 0.13 -0.28"}, "run_times": ["a search for a fragment's poses with the learned potential PET-MAD (65 atoms): 399 s on 16 vCPUs (AMD EPYC).", "relaxations with a learned potential, and not DFT (65 atoms): 26 s on one shared H100.", "rev-vdW-DF2 relaxation of a slab, 3 runs (56 to 65 atoms): 27 to 66 s each on 16 vCPUs (AMD EPYC, Intel Xeon).", "rev-vdW-DF2 single point on a slab, with a search for lower electronic states, 4 runs (56 to 65 atoms): 19 to 875 s each on 16 vCPUs (AMD EPYC, Intel Xeon).", "r²SCAN+rVV10 single point on a slab, with a search for lower electronic states, 2 runs (56 to 65 atoms): 134 to 356 s each on 16 vCPUs (AMD EPYC, Intel Xeon).", "optB88-vdW single point on a slab, with a search for lower electronic states, 2 runs (56 to 65 atoms): 45 to 93 s each on 16 vCPUs (AMD EPYC, Intel Xeon).", "RPBE single point on a slab, with a search for lower electronic states, 2 runs (56 to 65 atoms): 33 to 65 s each on 16 vCPUs (AMD EPYC, Intel Xeon).", "rev-vdW-DF2 force constants of an adsorbate by finite differences in the DFT code, 2 runs (65 atoms): 300 to 662 s each on 16 vCPUs (AMD EPYC)."]}